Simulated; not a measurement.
{"formula": "Ta4MnCo", "space_group": "I422", "property": "plasma frequency and Fermi velocity", "method": {"name": "r²SCAN", "program": "The DFT code and BoltzTraP2 26.3.1", "known_error": "In our tests on 28 metals, its plasma frequencies missed the measured ones by 13% in the median and were mostly too high, most of all in the magnets Fe and FeSn, at 1.7 and 2.6 times the measured."}, "notes": ["BoltzTraP2 interpolated the bands from 468 irreducible k-points. The sums over the Fermi surface are at 300 K, without spin–orbit coupling. The plasma frequency is Drude's, unscreened. All electrons are taken to have one mean free path λ, which isn't calculated. Correlations that make electrons heavier are left out.", "These are the figures of the magnetic order that is given, and can change much with that order.", "The remaining notes are on the crystal's structure and ground state.", "r²SCAN puts the magnetic metals Cr, Fe and Co too low in energy beside many of their compounds, so one that has been made can seem unstable, most of all where that element is among its competing phases.", "r²SCAN can give a metal moments that are too large, or that the real one lacks, and can choose the wrong order."], "structure": {"cell": {"a": 6.18, "c": 4.965}, "sites": [["Ta", "8j", 0.3392, 0.8392, 0.25], ["Mn", "2a", 0, 0, 0], ["Co", "2b", 0, 0, 0.5]], "relaxed_in": "r²SCAN", "starting_structure": "a calculated one from the Alexandria database"}, "values": {"plasma_frequency_eV": 3.22, "rms_fermi_velocity_1e5_m_per_s": 2.65, "resistivity_times_mean_free_path_1e-16_ohm_m2": 13.7, "lowest_plasma_frequency_eV": 3.02, "highest_plasma_frequency_eV": 3.6, "resistivity_times_mean_free_path_along_best_axis_1e-16_ohm_m2": 10.9, "resistivity_times_mean_free_path_along_worst_axis_1e-16_ohm_m2": 15.7, "spin_polarisation_of_current_percent": 17}, "ground_state": {"method": "r²SCAN", "program": "dft", "energy_above_hull_meV_per_atom": 81, "magnetic_order": "ferromagnetic"}, "notes_on_the_results": {"notes": ["The plasma frequency is 3.02 eV in the ab plane and 3.60 along c, with a root mean square of 3.22.", "The resistivity times λ is 15.7 × 10⁻¹⁶ Ω m² in the ab plane and 10.9 along c, with a harmonic mean of 13.7.", "The mean plasma frequency is 2.46 eV for the majority spin and 2.08 eV for the minority spin, which add in squares. In these sums the two spins have 0.34 and 0.56 states per eV and atom, with root-mean-square velocities of 3.29 and 2.17 × 10⁵ m/s. With one relaxation time, the current's spin polarisation is 17%, in favour of the majority spin."]}, "run_times": {"this_property": ["r²SCAN single point with band energies, 5 runs (6 atoms, 1,280 k-points, spin-polarised): from 12 s (bands at 84 k-points) to 42 s (bands at 320 k-points) on 16 vCPUs, summing to 2.2 min.", "BoltzTraP2, band interpolation and Boltzmann transport, 3 runs (6 atoms): from 5 s (9 bands, 196 irreducible k-points) to 6 s (10 bands, 468 irreducible k-points) on 4 vCPUs (AMD EPYC), summing to 17 s.", "Together these used 37 vCPU-minutes."]}}